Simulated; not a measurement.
{"material": "amorphous Sc₀.₈Ta₀.₂O₁.₇ on InAs", "family": "amorphous insulators on silicon, germanium and other cubic channels", "design": {"channel": "InAs", "host": "Sc", "guest": "Ta", "share": 0.2, "nitrogen": 0}, "what": "one periodic stack of amorphous Sc₀.₈Ta₀.₂O₁.₇ and InAs(001), with two interfaces", "formula": "In48Sc48Ta12As40O114", "method": "A stack is periodic, with two abrupt interfaces on InAs(001), and has no native oxide, interlayer, hydrogen or fixed charge. Both of the channel's faces end in In. The insulator has just enough extra anions to take the electrons of the faces' cut bonds. The insulator was melted and quenched between the faces by the learned potential PET-MAD, with every mass set to 25 u, under restraints that keep the channel whole, its back bonds free of anions, the anions apart and the film unpolarised. Then r²SCAN relaxed it for up to about eight steps at one k-point, with the channel's inner planes held, and lined up the two sides by the potentials at their atoms. The insulator's edges are medians over 5 cells of the glass alone, which PET-MAD quenched and r²SCAN relaxed. They are from PBE0 with 1/ε∞ of exact exchange, in one snapshot of PET-MAD's zero-point and 300 K vibrations. The channel's edges are HSE06's at r²SCAN's lattice, with the valence edge raised as spin–orbit coupling raises r²SCAN's. The code is our DFT code, but for the channel's lattice and spin–orbit shift and the glass's ε∞, which are VASP's.", "check_against_measurements": {"summary": "This method failed its check, against internal photoemission from one group on 12 channels and photoemission from seven groups on silicon. Between channels, a change in the insulator's conduction edge over the channel's valence edge was 0.68 eV off (root mean square), where 0.5 was allowed and predicting no change gives 0.70. A change of insulator was 0.69 eV off for electrons, against 0.64, and 0.87 for holes, against 0.92. Without silica, both were about twice as far off as predicting no change. Against internal photoemission, the conduction edges of insulators other than silica lay 0.5 eV too low on silicon, on average, and 0.5 eV too high on germanium. Barriers for holes were 0.7 eV too high on average, and Al₂O₃'s and HfO₂'s on silicon 0.9 to 2.3 eV too high. Nine of the alloy channels weren't compared, SiGe among them. The channel's gap, which the barrier for electrons subtracts, is unchecked, as are the density, the permittivity and the bonds.", "properties": {}}, "caveats": ["The potential feels no long-range field, and it sets where the ions near the interface end up, and so the interface's dipole. Melting eight pairs again in r²SCAN moved their mean barriers by up to 0.7 eV, and the standard errors leave that out.", "A stack has a gap if r²SCAN gives it over 0.3 eV at its one k-point. The others are averaged in, and the mean is unsound if they are the majority.", "By our own rule, a cell is partly crystallised if its cations' strongest Bragg peak is over half a perfect crystal's. Glassy ones have 0.15 to 0.4 of it, and some lie between.", "The hybrid's gaps of these glasses can miss those of real films by about 2 eV either way. Silica's is 9.9 eV against a measured 8.9 (Afanas'ev and Stesmans, 2000)."], "this_stack": {"electron_barrier_ev": 3.261, "hole_barrier_ev": 2.311, "r2scan_gap_at_one_k_point_ev": 1.142}, "mean_of_all_stacks": {"electron_barrier_ev": 3.266, "hole_barrier_ev": 2.305, "percent_with_a_gap": 100.0}, "partly_crystallised": false, "strongest_bragg_peak_of_the_cations": 0.231, "mean_atom_of_the_channel_faces": {"bonds_to_insulator_anions": 2.312, "bonds_to_insulator_cations": 0.25, "bonds_along_the_face": 0.0, "share_with_under_four_bonds": 0.062}, "largest_force_left_ev_angstrom": 0.338, "quench_ps": 13.8, "structure_from_learned_potential": {"lattice_angstrom": [[12.219, 0.0, 0.0], [0.0, 12.219, 0.0], [0.0, 0.0, 34.663]], "sites_fractional": [["In", 0.0215, 0.963, 0.4443], ["In", 0.2511, 0.3072, 0.4531], ["In", 0.0614, 0.5401, 0.4538], ["In", 0.2776, 0.7573, 0.4273], ["In", 0.5023, 0.0283, 0.4436], ["In", 0.7262, 0.2223, 0.4231], ["In", 0.5243, 0.4738, 0.4513], ["In", 0.7364, 0.7301, 0.4391], ["As", 0.1195, 0.3867, 0.4008], ["As", 0.3574, 0.1385, 0.4015], ["As", 0.138, 0.8776, 0.3896], ["As", 0.3919, 0.6032, 0.3962], ["As", 0.6278, 0.3836, 0.3919], ["As", 0.8934, 0.1078, 0.401], ["As", 0.6184, 0.8816, 0.401], ["As", 0.8901, 0.6223, 0.4031], ["In", 0.0026, 0.2518, 0.3544], ["In", 0.2631, 0.0138, 0.3508], ["In", 0.9974, 0.7467, 0.3526], ["In", 0.2509, 0.5015, 0.3525], ["In", 0.4919, 0.2462, 0.354], ["In", 0.7486, 0.9957, 0.3536], ["In", 0.4996, 0.7487, 0.3538], ["In", 0.7619, 0.51, 0.3529], ["As", 0.125, 0.125, 0.3084], ["As", 0.375, 0.375, 0.3084], ["As", 0.125, 0.625, 0.3084], ["As", 0.375, 0.875, 0.3084], ["As", 0.625, 0.125, 0.3084], ["As", 0.875, 0.375, 0.3084], ["As", 0.625, 0.625, 0.3084], ["As", 0.875, 0.875, 0.3084], ["In", 0.0, 0.0, 0.2644], ["In", 0.25, 0.25, 0.2644], ["In", 0.0, 0.5, 0.2644], ["In", 0.25, 0.75, 0.2644], ["In", 0.5, 0.0, 0.2644], ["In", 0.75, 0.25, 0.2644], ["In", 0.5, 0.5, 0.2644], ["In", 0.75, 0.75, 0.2644], ["As", 0.125, 0.375, 0.2203], ["As", 0.375, 0.125, 0.2203], ["As", 0.125, 0.875, 0.2203], ["As", 0.375, 0.625, 0.2203], ["As", 0.625, 0.375, 0.2203], ["As", 0.875, 0.125, 0.2203], ["As", 0.625, 0.875, 0.2203], ["As", 0.875, 0.625, 0.2203], ["In", 0.0, 0.25, 0.1763], ["In", 0.25, 0.0, 0.1763], ["In", 0.0, 0.75, 0.1763], ["In", 0.25, 0.5, 0.1763], ["In", 0.5, 0.25, 0.1763], ["In", 0.75, 0.0, 0.1763], ["In", 0.5, 0.75, 0.1763], ["In", 0.75, 0.5, 0.1763], ["As", 0.125, 0.125, 0.1322], ["As", 0.375, 0.375, 0.1322], ["As", 0.125, 0.625, 0.1322], ["As", 0.375, 0.875, 0.1322], ["As", 0.625, 0.125, 0.1322], ["As", 0.875, 0.375, 0.1322], ["As", 0.625, 0.625, 0.1322], ["As", 0.875, 0.875, 0.1322], ["In", 0.9939, 0.0137, 0.0864], ["In", 0.2391, 0.2609, 0.0872], ["In", 0.0002, 0.5053, 0.0852], ["In", 0.2453, 0.756, 0.0874], ["In", 0.4996, 0.9959, 0.0872], ["In", 0.7486, 0.2534, 0.0871], ["In", 0.4948, 0.5048, 0.0873], ["In", 0.7453, 0.7534, 0.088], ["As", 0.1296, 0.393, 0.0352], ["As", 0.3596, 0.122, 0.0486], ["As", 0.1214, 0.8889, 0.043], ["As", 0.3763, 0.6373, 0.0424], ["As", 0.6265, 0.3847, 0.0422], ["As", 0.8763, 0.1475, 0.0374], ["As", 0.6345, 0.8829, 0.0411], ["As", 0.8681, 0.6335, 0.041], ["In", 0.9624, 0.3115, 0.9931], ["In", 0.2435, 0.0099, 0.996], ["In", 0.9613, 0.7986, 0.0042], ["In", 0.2661, 0.5234, 0.9909], ["In", 0.5082, 0.2315, 0.0113], ["In", 0.7531, 0.0205, 0.9922], ["In", 0.5267, 0.7415, 0.9986], ["In", 0.743, 0.5138, 0.9937], ["O", 0.968, 0.7282, 0.8807], ["O", 0.0304, 0.7997, 0.9498], ["O", 0.6101, 0.6044, 0.97], ["O", 0.8236, 0.5177, 0.8818], ["Sc", 0.1712, 0.9886, 0.8884], ["Sc", 0.931, 0.4048, 0.9042], ["O", 0.3384, 0.1037, 0.8185], ["O", 0.0029, 0.0909, 0.5455], ["O", 0.6222, 0.8964, 0.5903], ["O", 0.0007, 0.505, 0.7988], ["O", 0.5517, 0.6463, 0.5576], ["Sc", 0.4247, 0.1389, 0.7656], ["Sc", 0.5389, 0.7087, 0.4979], ["Sc", 0.7032, 0.3404, 0.547], ["O", 0.4159, 0.3346, 0.4588], ["O", 0.9833, 0.8386, 0.737], ["O", 0.2059, 0.4645, 0.4869], ["Sc", 0.5037, 0.366, 0.8132], ["Sc", 0.1587, 0.2197, 0.9226], ["Sc", 0.7132, 0.7728, 0.7819], ["O", 0.9004, 0.6094, 0.5918], ["O", 0.3809, 0.9368, 0.971], ["O", 0.1546, 0.1511, 0.8694], ["Sc", 0.4913, 0.6666, 0.8394], ["Ta", 0.4999, 0.5654, 0.9258], ["Sc", 0.2848, 0.6094, 0.5003], ["O", 0.7547, 0.0901, 0.758], ["Ta", 0.2411, 0.6591, 0.5895], ["Sc", 0.9792, 0.1204, 0.8475], ["O", 0.396, 0.5675, 0.884], ["Sc", 0.8286, 0.8509, 0.5214], ["O", 0.3774, 0.4775, 0.736], ["Sc", 0.2606, 0.9233, 0.6159], ["O", 0.4035, 0.3195, 0.5449], ["O", 0.9904, 0.6099, 0.5067], ["O", 0.3984, 0.4696, 0.9555], ["O", 0.5645, 0.4167, 0.9193], ["O", 0.749, 0.7694, 0.6656], ["O", 0.6406, 0.7496, 0.8342], ["O", 0.7054, 0.7746, 0.4978], ["Sc", 0.4764, 0.1123, 0.855], ["O", 0.9622, 0.6043, 0.7258], ["Sc", 0.1058, 0.588, 0.7502], ["Sc", 0.8133, 0.9234, 0.6587], ["O", 0.5113, 0.0752, 0.5966], ["O", 0.7686, 0.8117, 0.8974], ["O", 0.4938, 0.5301, 0.8076], ["Ta", 0.5244, 0.7754, 0.5859], ["O", 0.6023, 0.1933, 0.5419], ["Sc", 0.9129, 0.8736, 0.9156], ["O", 0.1625, 0.9476, 0.6612], ["Ta", 0.8631, 0.087, 0.5667], ["O", 0.6067, 0.1625, 0.4574], ["O", 0.0047, 0.9911, 0.8869], ["Sc", 0.8682, 0.7334, 0.7076], ["O", 0.3647, 0.7947, 0.5853], ["Sc", 0.279, 0.3408, 0.7425], ["O", 0.8051, 0.127, 0.8465], ["O", 0.1904, 0.5824, 0.9416], ["O", 0.5627, 0.1603, 0.8066], ["O", 0.7504, 0.6519, 0.7378], ["Sc", 0.1803, 0.0447, 0.7895], ["Sc", 0.4562, 0.854, 0.7612], ["Ta", 0.9508, 0.5212, 0.5507], ["O", 0.9642, 0.807, 0.5538], ["O", 0.2636, 0.4099, 0.6802], ["O", 0.1019, 0.6035, 0.5855], ["O", 0.5589, 0.7173, 0.7537], ["O", 0.8251, 0.3878, 0.7648], ["O", 0.5923, 0.9373, 0.7765], ["O", 0.182, 0.071, 0.9445], ["O", 0.7697, 0.8814, 0.7284], ["O", 0.4434, 0.5643, 0.4968], ["O", 0.3074, 0.5415, 0.5552], ["O", 0.5466, 0.1174, 0.7256], ["O", 0.3115, 0.5982, 0.6341], ["Sc", 0.4983, 0.244, 0.5872], ["Sc", 0.501, 0.2399, 0.4973], ["O", 0.1387, 0.4209, 0.7545], ["O", 0.3174, 0.1922, 0.7233], ["Sc", 0.5256, 0.5404, 0.7508], ["O", 0.2176, 0.3242, 0.5967], ["O", 0.623, 0.0154, 0.8633], ["O", 0.0559, 0.4113, 0.5498], ["O", 0.781, 0.0681, 0.9296], ["Ta", 0.3927, 0.8587, 0.9205], ["O", 0.8256, 0.4479, 0.5365], ["O", 0.5858, 0.3855, 0.7601], ["Ta", 0.3359, 0.5567, 0.6886], ["O", 0.0077, 0.0516, 0.798], ["O", 0.2315, 0.6395, 0.7122], ["Sc", 0.5769, 0.0227, 0.5476], ["Sc", 0.0252, 0.6241, 0.8407], ["O", 0.8549, 0.8975, 0.973], ["Sc", 0.7098, 0.2953, 0.7786], ["O", 0.5683, 0.1734, 0.9052], ["Sc", 0.2222, 0.5016, 0.8893], ["O", 0.2206, 0.7382, 0.5351], ["O", 0.0181, 0.2855, 0.9362], ["O", 0.2108, 0.1585, 0.6571], ["O", 0.484, 0.6074, 0.693], ["Sc", 0.4817, 0.4698, 0.5457], ["O", 0.9828, 0.2955, 0.8421], ["O", 0.8669, 0.431, 0.9636], ["O", 0.1996, 0.4087, 0.8351], ["O", 0.4276, 0.2768, 0.8617], ["O", 0.5906, 0.3918, 0.5044], ["Ta", 0.722, 0.1554, 0.8931], ["O", 0.4611, 0.8006, 0.8754], ["O", 0.2547, 0.9881, 0.5609], ["O", 0.8, 0.9089, 0.8044], ["Sc", 0.156, 0.0775, 0.527], ["Sc", 0.8909, 0.9699, 0.7637], ["O", 0.6785, 0.0172, 0.6694], ["O", 0.3714, 0.299, 0.7877], ["O", 0.4585, 0.0521, 0.5023], ["O", 0.5411, 0.8903, 0.7053], ["Ta", 0.0451, 0.9261, 0.6965], ["O", 0.1169, 0.6928, 0.7938], ["O", 0.3815, 0.7592, 0.8026], ["O", 0.3745, 0.9755, 0.6534], ["O", 0.155, 0.2306, 0.7921], ["O", 0.238, 0.8377, 0.9099], ["Sc", 0.4953, 0.0619, 0.9467], ["O", 0.8618, 0.0053, 0.6111], ["Sc", 0.604, 0.7379, 0.6933], ["O", 0.7793, 0.2965, 0.9011], ["Ta", 0.0788, 0.3664, 0.8065], ["O", 0.1561, 0.683, 0.4637], ["Sc", 0.2767, 0.2501, 0.8373], ["O", 0.9259, 0.0166, 0.6935], ["O", 0.964, 0.8167, 0.6597], ["O", 0.2608, 0.3401, 0.9071], ["O", 0.0521, 0.4998, 0.8839], ["O", 0.5863, 0.388, 0.5825], ["O", 0.767, 0.0036, 0.5344], ["O", 0.3879, 0.0091, 0.8971], ["Ta", 0.6469, 0.0063, 0.7246], ["Sc", 0.2133, 0.3703, 0.5412], ["Sc", 0.687, 0.4317, 0.8805], ["O", 0.2019, 0.2275, 0.5058], ["Sc", 0.2765, 0.0463, 0.6971], ["O", 0.5532, 0.9061, 0.933], ["O", 0.9331, 0.85, 0.4773], ["O", 0.1371, 0.9453, 0.4917], ["Sc", 0.8558, 0.5446, 0.7669], ["Sc", 0.693, 0.0355, 0.8112], ["O", 0.1894, 0.9287, 0.8314], ["Ta", 0.2727, 0.2885, 0.6441], ["Sc", 0.4262, 0.3211, 0.9204], ["O", 0.4126, 0.2081, 0.9601], ["Sc", 0.9991, 0.7351, 0.6053], ["O", 0.1385, 0.0042, 0.7329], ["O", 0.604, 0.1047, 0.9867], ["Sc", 0.783, 0.6745, 0.8654], ["O", 0.3734, 0.7722, 0.4795], ["O", 0.6041, 0.63, 0.4524], ["O", 0.3529, 0.9855, 0.7505], ["O", 0.8373, 0.6596, 0.8112], ["Sc", 0.1177, 0.71, 0.9158], ["O", 0.4363, 0.7131, 0.9463], ["O", 0.6615, 0.3541, 0.8322], ["O", 0.4194, 0.2686, 0.6369], ["O", 0.1843, 0.6577, 0.8637], ["Sc", 0.2309, 0.7714, 0.8237], ["Sc", 0.5337, 0.9654, 0.6425], ["O", 0.5251, 0.7761, 0.6398], ["Sc", 0.3368, 0.8722, 0.5269], ["O", 0.1649, 0.7842, 0.6116], ["Sc", 0.0682, 0.777, 0.508], ["Sc", 0.6218, 0.8616, 0.8827], ["O", 0.8098, 0.2258, 0.5712], ["O", 0.6111, 0.5985, 0.8856], ["O", 0.5016, 0.8538, 0.5339]]}, "structure_after_r2scan": {"lattice_angstrom": [[12.219, 0.0, 0.0], [0.0, 12.219, 0.0], [0.0, 0.0, 34.663]], "sites_fractional": [["In", 0.0258, 0.9467, 0.4467], ["In", 0.258, 0.2964, 0.4577], ["In", 0.0667, 0.518, 0.4585], ["In", 0.2752, 0.7439, 0.4303], ["In", 0.5125, 0.0297, 0.4419], ["In", 0.739, 0.2224, 0.4234], ["In", 0.5316, 0.4667, 0.4532], ["In", 0.7344, 0.7225, 0.439], ["As", 0.1254, 0.3768, 0.4032], ["As", 0.361, 0.136, 0.402], ["As", 0.1418, 0.8691, 0.3909], ["As", 0.3947, 0.5983, 0.3967], ["As", 0.6332, 0.3797, 0.3925], ["As", 0.8997, 0.1001, 0.4022], ["As", 0.6215, 0.8774, 0.4007], ["As", 0.8918, 0.6155, 0.4043], ["In", 0.0022, 0.2493, 0.3554], ["In", 0.2619, 0.0113, 0.352], ["In", 0.9952, 0.7435, 0.3538], ["In", 0.2499, 0.5005, 0.3538], ["In", 0.4933, 0.2468, 0.3547], ["In", 0.7496, 0.9953, 0.3541], ["In", 0.4973, 0.747, 0.3543], ["In", 0.7626, 0.5106, 0.3534], ["As", 0.125, 0.125, 0.3084], ["As", 0.375, 0.375, 0.3084], ["As", 0.125, 0.625, 0.3084], ["As", 0.375, 0.875, 0.3084], ["As", 0.625, 0.125, 0.3084], ["As", 0.875, 0.375, 0.3084], ["As", 0.625, 0.625, 0.3084], ["As", 0.875, 0.875, 0.3084], ["In", 0.0, 0.0, 0.2644], ["In", 0.25, 0.25, 0.2644], ["In", 0.0, 0.5, 0.2644], ["In", 0.25, 0.75, 0.2644], ["In", 0.5, 0.0, 0.2644], ["In", 0.75, 0.25, 0.2644], ["In", 0.5, 0.5, 0.2644], ["In", 0.75, 0.75, 0.2644], ["As", 0.125, 0.375, 0.2203], ["As", 0.375, 0.125, 0.2203], ["As", 0.125, 0.875, 0.2203], ["As", 0.375, 0.625, 0.2203], ["As", 0.625, 0.375, 0.2203], ["As", 0.875, 0.125, 0.2203], ["As", 0.625, 0.875, 0.2203], ["As", 0.875, 0.625, 0.2203], ["In", 0.0, 0.25, 0.1763], ["In", 0.25, 0.0, 0.1763], ["In", 0.0, 0.75, 0.1763], ["In", 0.25, 0.5, 0.1763], ["In", 0.5, 0.25, 0.1763], ["In", 0.75, 0.0, 0.1763], ["In", 0.5, 0.75, 0.1763], ["In", 0.75, 0.5, 0.1763], ["As", 0.125, 0.125, 0.1322], ["As", 0.375, 0.375, 0.1322], ["As", 0.125, 0.625, 0.1322], ["As", 0.375, 0.875, 0.1322], ["As", 0.625, 0.125, 0.1322], ["As", 0.875, 0.375, 0.1322], ["As", 0.625, 0.625, 0.1322], ["As", 0.875, 0.875, 0.1322], ["In", 0.9944, 0.0112, 0.0865], ["In", 0.2388, 0.2598, 0.0874], ["In", 0.0, 0.5033, 0.0856], ["In", 0.2488, 0.7515, 0.0867], ["In", 0.5007, 0.9936, 0.0871], ["In", 0.7469, 0.2532, 0.0868], ["In", 0.4919, 0.5068, 0.0862], ["In", 0.745, 0.752, 0.0882], ["As", 0.1286, 0.3894, 0.0363], ["As", 0.3525, 0.1131, 0.0495], ["As", 0.117, 0.8809, 0.0433], ["As", 0.3822, 0.6426, 0.0402], ["As", 0.6164, 0.3749, 0.0415], ["As", 0.8731, 0.1418, 0.038], ["As", 0.6341, 0.8789, 0.0415], ["As", 0.8619, 0.6254, 0.0421], ["In", 0.9605, 0.3047, 0.9955], ["In", 0.2376, 0.0018, 0.9961], ["In", 0.955, 0.7899, 0.0056], ["In", 0.2681, 0.5173, 0.9926], ["In", 0.4997, 0.2176, 0.0102], ["In", 0.7496, 0.0146, 0.9923], ["In", 0.5328, 0.7511, 0.9906], ["In", 0.7323, 0.5071, 0.9955], ["O", 0.9492, 0.7064, 0.8792], ["O", 0.0105, 0.7637, 0.9504], ["O", 0.6025, 0.596, 0.9689], ["O", 0.8087, 0.5003, 0.883], ["Sc", 0.1526, 0.9647, 0.8896], ["Sc", 0.9149, 0.3983, 0.9105], ["O", 0.323, 0.0753, 0.8193], ["O", 0.9988, 0.0702, 0.5466], ["O", 0.602, 0.8908, 0.6003], ["O", 0.9885, 0.4801, 0.7997], ["O", 0.5539, 0.642, 0.5569], ["Sc", 0.4164, 0.1086, 0.7666], ["Sc", 0.5369, 0.7055, 0.4998], ["Sc", 0.7006, 0.3257, 0.5529], ["O", 0.4241, 0.3265, 0.4584], ["O", 0.9786, 0.8128, 0.7404], ["O", 0.2109, 0.4451, 0.4922], ["Sc", 0.4913, 0.3311, 0.8146], ["Sc", 0.1437, 0.2013, 0.9219], ["Sc", 0.7023, 0.7452, 0.7838], ["O", 0.9058, 0.585, 0.5968], ["O", 0.368, 0.9158, 0.9716], ["O", 0.1384, 0.1273, 0.869], ["Sc", 0.4815, 0.6404, 0.8405], ["Ta", 0.4871, 0.5433, 0.9278], ["Sc", 0.2863, 0.5931, 0.5036], ["O", 0.7399, 0.0602, 0.7606], ["Ta", 0.241, 0.6469, 0.5934], ["Sc", 0.9602, 0.0959, 0.8492], ["O", 0.3812, 0.5411, 0.8868], ["Sc", 0.8287, 0.8378, 0.5214], ["O", 0.3578, 0.4501, 0.7415], ["Sc", 0.2562, 0.9205, 0.6204], ["O", 0.4037, 0.3187, 0.5412], ["O", 0.9979, 0.5815, 0.5112], ["O", 0.3948, 0.4449, 0.9593], ["O", 0.5534, 0.3942, 0.9199], ["O", 0.747, 0.7486, 0.6674], ["O", 0.631, 0.7277, 0.8374], ["O", 0.7028, 0.7704, 0.4975], ["Sc", 0.4611, 0.083, 0.8562], ["O", 0.9502, 0.578, 0.7271], ["Sc", 0.0941, 0.5604, 0.7508], ["Sc", 0.8095, 0.9028, 0.6603], ["O", 0.4875, 0.0684, 0.5915], ["O", 0.7538, 0.7879, 0.9014], ["O", 0.4847, 0.4959, 0.8127], ["Ta", 0.5209, 0.7591, 0.5912], ["O", 0.597, 0.1881, 0.5455], ["Sc", 0.8998, 0.8477, 0.9168], ["O", 0.1734, 0.8963, 0.6709], ["Ta", 0.8606, 0.0678, 0.5694], ["O", 0.6197, 0.1603, 0.4571], ["O", 0.989, 0.9677, 0.8888], ["Sc", 0.8607, 0.71, 0.7088], ["O", 0.3633, 0.777, 0.5895], ["Sc", 0.2639, 0.3108, 0.7422], ["O", 0.7879, 0.1066, 0.8476], ["O", 0.1854, 0.5583, 0.9427], ["O", 0.5454, 0.1277, 0.8067], ["O", 0.7382, 0.6271, 0.7361], ["Sc", 0.1614, 0.0221, 0.7924], ["Sc", 0.4507, 0.817, 0.7629], ["Ta", 0.9628, 0.4962, 0.557], ["O", 0.9587, 0.7842, 0.5546], ["O", 0.2723, 0.3696, 0.6805], ["O", 0.1034, 0.5885, 0.587], ["O", 0.5493, 0.6786, 0.7608], ["O", 0.8125, 0.361, 0.768], ["O", 0.5836, 0.9029, 0.7796], ["O", 0.1713, 0.0539, 0.9442], ["O", 0.7642, 0.8539, 0.7319], ["O", 0.4448, 0.5543, 0.4977], ["O", 0.3154, 0.5336, 0.5592], ["O", 0.5309, 0.0783, 0.7249], ["O", 0.2988, 0.5793, 0.6385], ["Sc", 0.4774, 0.2391, 0.5867], ["Sc", 0.5115, 0.2355, 0.4973], ["O", 0.1229, 0.3924, 0.753], ["O", 0.3062, 0.1672, 0.7148], ["Sc", 0.5087, 0.5088, 0.7547], ["O", 0.2708, 0.28, 0.6019], ["O", 0.6074, 0.9886, 0.8659], ["O", 0.071, 0.3877, 0.5601], ["O", 0.7656, 0.0622, 0.9308], ["Ta", 0.3716, 0.8311, 0.9219], ["O", 0.8381, 0.4199, 0.5435], ["O", 0.5747, 0.354, 0.763], ["Ta", 0.3247, 0.5225, 0.691], ["O", 0.993, 0.0281, 0.8], ["O", 0.2174, 0.6049, 0.7136], ["Sc", 0.569, 0.0126, 0.5463], ["Sc", 0.0133, 0.6022, 0.8398], ["O", 0.8525, 0.8906, 0.9736], ["Sc", 0.7001, 0.2643, 0.781], ["O", 0.5535, 0.1537, 0.9054], ["Sc", 0.2126, 0.4781, 0.8904], ["O", 0.2191, 0.722, 0.5373], ["O", 0.0078, 0.2738, 0.938], ["O", 0.2322, 0.0907, 0.6469], ["O", 0.4709, 0.5734, 0.6979], ["Sc", 0.4865, 0.4674, 0.5473], ["O", 0.9686, 0.2632, 0.8377], ["O", 0.862, 0.4255, 0.9671], ["O", 0.1779, 0.3803, 0.8364], ["O", 0.4105, 0.2484, 0.8619], ["O", 0.5998, 0.386, 0.5073], ["Ta", 0.7074, 0.1461, 0.8935], ["O", 0.4468, 0.774, 0.8781], ["O", 0.2523, 0.9713, 0.5627], ["O", 0.7912, 0.8825, 0.8076], ["Sc", 0.1548, 0.0594, 0.529], ["Sc", 0.8783, 0.9454, 0.7656], ["O", 0.6748, 0.9937, 0.673], ["O", 0.3601, 0.2644, 0.7863], ["O", 0.4717, 0.0546, 0.5002], ["O", 0.5409, 0.8464, 0.7097], ["Ta", 0.0409, 0.897, 0.7005], ["O", 0.106, 0.667, 0.7945], ["O", 0.3699, 0.7302, 0.805], ["O", 0.3851, 0.9409, 0.6557], ["O", 0.1478, 0.2053, 0.7895], ["O", 0.2199, 0.8146, 0.9118], ["Sc", 0.4861, 0.0364, 0.9476], ["O", 0.861, 0.9823, 0.613], ["Sc", 0.6039, 0.6991, 0.694], ["O", 0.7677, 0.2847, 0.9037], ["Ta", 0.0633, 0.3388, 0.8044], ["O", 0.1565, 0.6645, 0.4662], ["Sc", 0.262, 0.2234, 0.8363], ["O", 0.9227, 0.9907, 0.6968], ["O", 0.961, 0.7954, 0.6624], ["O", 0.25, 0.3187, 0.9086], ["O", 0.0383, 0.4923, 0.8895], ["O", 0.5759, 0.3763, 0.5859], ["O", 0.7615, 0.9873, 0.5375], ["O", 0.3847, 0.9805, 0.8987], ["Ta", 0.6355, 0.9697, 0.7266], ["Sc", 0.2272, 0.347, 0.547], ["Sc", 0.6716, 0.4137, 0.88], ["O", 0.2065, 0.2106, 0.5097], ["Sc", 0.278, 0.0022, 0.7008], ["O", 0.5445, 0.8691, 0.9397], ["O", 0.9362, 0.8331, 0.4785], ["O", 0.1382, 0.9269, 0.4943], ["Sc", 0.8416, 0.5186, 0.7667], ["Sc", 0.68, 0.0043, 0.8139], ["O", 0.1737, 0.9035, 0.8337], ["Ta", 0.2988, 0.229, 0.6517], ["Sc", 0.4163, 0.2964, 0.9205], ["O", 0.4018, 0.1823, 0.9601], ["Sc", 0.9982, 0.7178, 0.607], ["O", 0.1323, 0.9837, 0.7361], ["O", 0.593, 0.0871, 0.9875], ["Sc", 0.7751, 0.6568, 0.8663], ["O", 0.3704, 0.7599, 0.4822], ["O", 0.6029, 0.6246, 0.4537], ["O", 0.3516, 0.9551, 0.7515], ["O", 0.8217, 0.634, 0.8104], ["Sc", 0.0947, 0.6717, 0.9161], ["O", 0.4154, 0.6883, 0.9479], ["O", 0.6472, 0.3133, 0.8359], ["O", 0.4462, 0.2142, 0.6456], ["O", 0.1719, 0.6353, 0.8644], ["Sc", 0.2185, 0.747, 0.8247], ["Sc", 0.528, 0.9942, 0.6404], ["O", 0.5373, 0.7035, 0.6392], ["Sc", 0.3308, 0.8518, 0.5312], ["O", 0.1606, 0.7751, 0.6108], ["Sc", 0.0676, 0.7563, 0.5104], ["Sc", 0.6068, 0.8351, 0.8857], ["O", 0.804, 0.2035, 0.5762], ["O", 0.5952, 0.5756, 0.8868], ["O", 0.4979, 0.8483, 0.5364]]}, "definitions": "The barrier for holes is the channel's valence edge less the insulator's, and that for electrons is the insulator's conduction edge less the channel's. By our own rule, the glass's valence edge passes over one filled level for every 20 anions, which in oxides usually puts it 0.2 to 0.7 eV under the highest, and with nitrogen can put it further. Its conduction edge passes over up to as many empty levels that are spread over fewer than ten atoms.", "run_times": ["r²SCAN and HSE06 on the channel's crystal in our DFT code (8 atoms): 52 s on 16 vCPUs (AMD EPYC).", "melt, quench and vibrations of the glass with PET-MAD, 5 runs (108 atoms): 968 to 1,028 s each on 4 vCPUs (Intel Xeon).", "r²SCAN relaxation of the glass in our DFT code, 5 runs (108 atoms): 245 to 744 s each on 16 vCPUs (AMD EPYC).", "levels of the glass in our DFT code, once with HSE06 and twice with dielectric-dependent PBE0, 5 runs (108 atoms): 273 to 630 s each on 16 vCPUs (AMD EPYC, Intel Xeon).", "melt and quench of the insulator on the channel with PET-MAD, 10 runs (262 atoms): 671 to 1,793 s each on 16 vCPUs (AMD EPYC, Intel Xeon).", "r²SCAN relaxation of the stack in our DFT code, 10 runs (262 atoms): 370 to 686 s each on 16 vCPUs (AMD EPYC, Intel Xeon).", "melt, quench and vibrations of the glass with PET-MAD, with no result as it passed its time limit: 14,404 s on 4 vCPUs (Intel Xeon)."]}